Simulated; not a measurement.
{"formula": "SrCuSb", "space_group": "P6_3/mmc", "property": "a calculation that gave no result", "of": {"calculation": "the study of a defect in DD-RSH-CAM", "settings": {"put": "vacancy", "on": "Sb"}}, "method": {"name": "the study of a defect in DD-RSH-CAM, for the crystal as relaxed in r²SCAN+rVV10", "program": "dft"}, "caution": "The crystal's structure or ground state is in some doubt; see the notes after the results.", "structure": {"cell": {"a": 4.494, "c": 8.806}, "sites": [["Sr", "2a", 0, 0, 0], ["Cu", "2c", "1/3", "2/3", 0.25], ["Sb", "2d", "1/3", "2/3", 0.75]], "relaxed_in": "r²SCAN+rVV10", "starting_structure": "a calculated one from the Materials Project"}, "ground_state": {"method": "r²SCAN+rVV10", "program": "dft", "energy_above_hull_meV_per_atom": 0, "magnetic_order": "none"}, "notes_on_the_results": {"notes": ["In r²SCAN the crystal has almost no gap, so it has no permittivity from which to take a share of exact exchange.", "The remaining notes are on the crystal's structure and ground state.", "In r²SCAN+rVV10, a gap as narrow as this crystal's is often half the real one, or less.", "Spin–orbit coupling takes the ground state's density of states at the Fermi level from 0.00 to 0.09 per eV per atom."]}}